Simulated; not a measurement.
{"material": "amorphous Sb₂₀Si₁₆Se₆₄", "nominal_atomic_percent": {"Sb": 20.0, "Se": 64.0, "Si": 16.0}, "how_its_cells_were_made": "A learned potential (a NEP) cooled 6 melts of about 100 atoms (starting temperature 1200 K) at 0.7 K/ps, under 0.3 GPa, and another, PET-MAD, annealed them. VASP, in r²SCAN+rVV10 without spin, then relaxed each glass's atoms and volume at 0 K. The melts were cooled under a load, which was chosen to bring six trial glasses near their measured densities. So fast a quench leaves more disorder than a real glass has, and the composition may really crystallise or unmix.", "cell": "Number 3 of 6. One cell's values scatter about the glass's.", "atoms_in_the_cell": {"Sb": 20, "Se": 64, "Si": 16}, "structure": {"method": "A learned potential's quench, last relaxed in r²SCAN+rVV10 by our DFT code.", "cubic_cell_side_angstrom": 14.615, "positions_angstrom": {"Sb": [[5.02, 11.5, 0.53], [1.81, 4.61, 5.11], [3.83, 10.29, 9.94], [10.81, 7.06, 5.16], [1.52, 12.9, 6.01], [0.25, 10.59, 10.89], [3.37, 7.7, 13.07], [3.05, 9.26, 5.05], [11.17, 13.94, 6.02], [5.22, 3.77, 14.5], [7.81, 9.09, 6.43], [9.75, 10.32, 1.31], [5.27, 6.55, 9.1], [12.59, 0.27, 11.9], [0.39, 3.09, 10.01], [13.54, 8.3, 3.35], [7.07, 0.13, 12.92], [2.01, 14.36, 13.75], [14.54, 7.63, 7.35], [8.61, 13.09, 9.6]], "Se": [[5.38, 2.32, 2.1], [11.47, 10.87, 14.02], [7.28, 12.85, 1.43], [13.68, 7.92, 13.2], [10.3, 7.61, 12.32], [2.43, 0.03, 7.7], [11.69, 9.47, 4.71], [6.74, 0.16, 10.4], [3.5, 11.25, 6.62], [6.0, 10.08, 3.58], [5.9, 13.89, 4.74], [5.2, 7.63, 0.39], [2.87, 11.06, 3.14], [5.61, 7.79, 6.77], [5.19, 9.08, 11.85], [12.28, 2.15, 0.27], [2.2, 0.02, 4.15], [9.87, 4.21, 8.64], [14.21, 13.32, 14.41], [3.8, 3.06, 5.7], [6.15, 4.11, 8.58], [2.97, 2.96, 9.5], [7.59, 6.99, 10.17], [0.27, 0.57, 10.72], [8.9, 12.04, 4.73], [0.38, 9.43, 5.37], [8.17, 4.83, 1.79], [8.19, 10.65, 10.61], [2.58, 12.19, 11.08], [9.26, 1.12, 2.37], [13.05, 5.95, 5.99], [10.88, 7.91, 1.34], [4.15, 2.01, 12.9], [8.4, 3.75, 11.79], [4.98, 5.91, 3.66], [2.89, 4.7, 0.64], [2.41, 10.29, 14.14], [2.07, 6.16, 7.2], [0.08, 11.52, 8.41], [9.25, 13.25, 13.05], [9.62, 7.46, 7.38], [1.08, 4.23, 12.26], [4.67, 5.43, 11.92], [7.9, 8.66, 3.78], [1.3, 1.68, 0.75], [13.05, 0.11, 7.65], [12.65, 9.15, 9.75], [12.2, 4.1, 11.71], [6.8, 12.33, 7.87], [8.97, 0.53, 6.91], [12.77, 5.76, 10.12], [1.84, 8.6, 10.13], [3.71, 13.69, 1.01], [5.78, 12.38, 12.73], [1.9, 7.51, 2.32], [0.3, 2.73, 6.1], [10.71, 1.07, 10.24], [7.53, 3.44, 4.91], [7.9, 9.64, 14.17], [14.17, 10.22, 1.76], [11.05, 11.77, 7.46], [13.06, 0.25, 3.05], [11.28, 3.61, 3.7], [12.16, 12.53, 10.87]], "Si": [[6.96, 12.25, 3.54], [3.19, 3.73, 11.62], [12.78, 12.7, 8.66], [12.34, 7.62, 11.33], [6.36, 4.13, 3.06], [2.2, 1.43, 5.93], [7.95, 4.78, 9.77], [10.32, 3.25, 10.65], [7.66, 13.44, 6.12], [3.86, 6.42, 1.71], [11.46, 1.73, 2.36], [1.79, 9.73, 1.6], [11.61, 8.59, 13.91], [13.92, 0.65, 0.94], [9.07, 3.26, 3.22], [7.95, 11.4, 12.71]]}}, "density": {"method": "The volume that VASP's r²SCAN+rVV10 gave after the learned potential's quench.", "known_error": "It was about 4% under the measured density in 32 chalcogenide glasses and films.", "g_per_cm3": 4.22}, "thermal_conductivity": {"method": "Calculated by the harmonic theory of Allen and Feldman, in r²SCAN+rVV10 without spin, by our plane-wave PAW DFT code. That relaxed the cell's atoms again at its volume, to 0.003 eV/Å, and found its force constants by perturbation theory, at 300 eV and Γ. They were interpolated to 4×4×4 wavevectors, with the long-ranged forces of the Born charges. A mode's diffusivity sums its couplings to the others by the heat flux, and we gave that sum's delta function a Gaussian's standard deviation of 0.41 meV, which is four spacings of the lower half of the modes. The modes have Bose–Einstein statistics, and the structure is frozen at every temperature. Anharmonicity, the long free paths of sound waves, any electrons' heat and a film's interfaces are left out.", "known_error": "It usually reads low, and it failed its check on changes. For about 35 chalcogenide glasses and films at room temperature, it gave a median of about 0.75 of the measured value, and 0.6 to 1.15 for eight in ten. Most bulk selenides read about 0.7, as did Ge₂Sb₂Te₅, the best-measured film, while one laboratory's films and two Te-rich glasses mostly read high. It followed the changes among bulk Ge–Ga–Se glasses, but among like tellurides it did worse than assuming none. Other temperatures are unchecked, and many such glasses soften or crystallise below 600 K.", "at_300_k_w_per_m_k": 0.133, "along_x_y_and_z_at_300_k_w_per_m_k": [0.146, 0.122, 0.132], "by_temperature_w_per_m_k": {"100 K": 0.118, "150 K": 0.126, "200 K": 0.13, "250 K": 0.132, "300 K": 0.133, "400 K": 0.135, "500 K": 0.136, "600 K": 0.136}}, "dielectric_response": {"method": "Perturbation theory in r²SCAN+rVV10 by our DFT code, on one shifted k-point, with the ions' part from the harmonic modes at Γ. One soft mode can dominate that part in a cell.", "known_error": "These weren't checked against measurements, and defect levels in a quenched cell's gap can inflate them. In 99 chalcogenide cells the electronic constant was a median 6% above that of a method in VASP, and the static one 9%.", "electronic_dielectric_constant": 6.7, "static_dielectric_constant": 12.5, "mean_born_charges_e": {"Sb": 2.79, "Se": -1.46, "Si": 2.37}}, "run_times": ["r²SCAN+rVV10 relaxation, perturbation theory with a field and Allen–Feldman sums in our DFT code (100 atoms): 991 s on 16 vCPUs (AMD EPYC)."]}